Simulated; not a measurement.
{"formula": "V2Mn", "space_group": "Cmcm", "property": "Bader charges", "method": {"name": "r²SCAN, with Bader's analysis of the density", "program": "our DFT code", "known_error": "In our tests on over 100 crystals, our DFT code's and VASP's mean charges of an element differed by 0.01 e in the median, and by about 0.3 e at most, in perchlorates, where our DFT code's match a calculation with all the electrons."}, "notes": ["Sites are numbered by element in the order of the structure's list, and are given only where an element's atoms differ by 0.05 e or more.", "A Bader charge is not an oxidation state: in a salt it's usually smaller, and in an alloy it also counts how the atoms share the space.", "Our own script averages the atoms' charges, and gives any maximum of the density on a bond between two like atoms of a non-metal or metalloid to those atoms.", "Electrons between the atoms, as in an electride, count as an atom's unless the density has a maximum there.", "The remaining notes are on the crystal's structure and ground state.", "r²SCAN can give a metal moments that are too large, or that the real one lacks, and can choose the wrong order."], "structure": {"cell": {"a": 2.92, "b": 12.689, "c": 4.078}, "sites": [["V", "4c", 0, 0.0818, 0.25], ["V", "4c", 0, 0.7525, 0.25], ["Mn", "4c", 0, 0.4185, 0.25]], "relaxed_in": "r²SCAN", "starting_structure": "a calculated one from the Alexandria database"}, "values": {"mean_charges_e": {"V": 0.41, "Mn": -0.82}, "charges_of_unlike_sites_e": {"V1": 0.55, "V2": 0.26}, "mean_basin_volumes_Å3": {"V": 11.6, "Mn": 14.6}}, "ground_state": {"method": "r²SCAN", "program": "our DFT code", "energy_above_hull_meV_per_atom": 14, "magnetic_order": "ferrimagnetic", "kind_of_order_is_decided_in_this_method": false}, "run_times": {"this_property": ["Our DFT code, r²SCAN single point with Bader charges (6 atoms, 1,120 k-points, spin-polarised): 3.2 min on 4 vCPUs (Intel Xeon)."]}}